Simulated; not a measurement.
{"formula": "AgZnPS4", "space_group": "Pna2_1", "property": "point defect", "of": {"defect": "interstitial H"}, "method": {"name": "r²SCAN supercell at one k-point, searched from several starting structures in PBEsol, corrected for its size, and set against HSE06's band edges", "program": "VASP 6.6.1, with our DFT code for the band edges and the permittivity, and pydefect 0.10.1 for the correction", "known_error": "Hydrogen's levels were 0.07 eV from measured ones on average in eight semiconductors, though in wide gaps it came out deep where a shallow state is also seen; formation energies were 0.5 eV off for Schottky and Frenkel pairs, nearly all in halides, and a like calculation of neutral oxygen vacancies was 0.8 eV off."}, "notes": ["Charges from +1 to −3 were calculated, in a supercell of 56 atoms whose images lie 9.8 Å apart. There, at one mean-value k-point, away from Γ, VASP relaxed 18 defect structures with PBEsol, and then, with r²SCAN, the best at each charge that the defect held. A relaxation stops, often at its first step in the second functional, once it is predicted to gain under 4 meV more in the first or 8 meV in the second, and that gain is counted. One that runs out of steps may have up to 50 meV left. The size correction (after Kumagai and Oba) uses a static permittivity of 8.4 to 8.7 by axis.", "A charge more negative than −1 would be unusual for this defect, and isn't counted. Its last electrons may be trapped on the host's atoms beside it. Whether a charge more negative than −1 is stable isn't known, since that turns on an energy that this method can't give.", "Only its likeliest places were calculated, so a lower one may have been missed. Only the nearest neighbours are listed, so longer bonds may be left out. HSE06 often makes so wide a gap too narrow, by a few tenths of an eV or, in the widest, by over 2 eV, so levels may lie further from one edge or both than is given, and one just inside the true gap may be missed. The edges' error also passes into the formation energies of charged states, and of those with a shallow or localised carrier.", "The remaining notes are on the crystal's structure and ground state.", "r²SCAN puts Cu's and Ag's filled d levels too high, so such a compound's gap is typically 0.6 to 1.1 eV too narrow, and can close."], "caution": "Some of these results are doubtful; see the notes after them.", "values": {"host_band_gap_eV": 3.4, "stable_charges": [1, -1], "further_charges_may_be_stable": true, "transition_levels": [{"charges": "+1/-1", "above_valence_band_eV": 1.83, "below_conduction_band_eV": 1.56}], "formation_energy_with_fermi_level_at_valence_band_top_eV": {"+1": -0.05, "0": 2.08, "-1": 3.62}, "formation_energy_with_fermi_level_in_mid_gap_eV": 1.65, "growth_for_these_energies": {"favours_the_defect": "most", "chemical_potentials_from_elements_at_0_K_eV": {"H": -0.71}, "in_equilibrium_with": ["H₂ gas at 1000 K and 1 bar"]}, "capture_of_a_carrier": {"charge_before": 0, "captures": "electron", "zero_phonon_line_eV": 1.85, "relaxation_energy_eV": 1.49, "mean_phonon_energy_meV": null, "huang_rhys_factor": null, "classical_barrier_to_nonradiative_capture_eV": null, "emission_peak_if_radiative_eV": null, "emission_width_at_300_K_eV": null}}, "structure": {"cell": {"a": 12.589, "b": 7.609, "c": 6.117}, "sites": [["Ag", "4a", 0.0731, 0.2195, 0], ["Zn", "4a", 0.1589, 0.4846, 0.4966], ["P", "4a", 0.0952, 0.7314, 0.9945], ["S", "4a", 0.0624, 0.2326, 0.4133], ["S", "4a", 0.113, 0.7482, 0.3295], ["S", "4a", 0.168, 0.9465, 0.8549], ["S", "4a", 0.1696, 0.5099, 0.881]], "relaxed_in": "r²SCAN", "starting_structure": "a measured one from the Crystallography Open Database"}, "ground_state": {"method": "r²SCAN", "program": "our DFT code", "energy_above_hull_meV_per_atom": 0, "magnetic_order": "none"}, "notes_on_the_results": {"notes": ["Aligned by the mean electrostatic potential, HSE06's valence-band top lies 0.48 eV below r²SCAN's, and its conduction-band bottom 0.27 eV above r²SCAN's, whose gap is 2.64 eV with the supercell's settings. Unless it is said below, a deep level stays put while those edges move, so its depth changes by that edge's shift.", "The level (+1/−1) takes more than one electron at once (negative U), and there the charge 0 lies 0.29 eV higher.", "At a charge of +1, it has 1 S at 1.36 Å. At a charge of −1, it has 1 P at 1.41 Å. At a charge of −3, it has 1 P at 1.41 Å.", "At a charge of 0 the defect can capture an electron from the conduction-band bottom, which frees 1.85 eV. The atoms then rearrange, by 10.2 amu^½ Å in mass-weighted distance, and give 1.49 eV to phonons, so the emission peaks at 0.36 eV. Of that relaxation, 0.09 eV is the correction for the cell's size, mostly for the ions' polarisation beyond it. The motion and its forces are only those within the cell. An atom moves by 1.5 Å or more, so that distance is too long if a like site lies nearer. By the forces that set off that motion, the phonons' mean energy is 20 meV, and so the Huang–Rhys factor is 75. That makes the band 0.41 eV wide at half its height in the cold, and 0.67 eV at 300 K. The two states' parabolas cross 0.02 eV up, which is the classical barrier to capture without light. Any error in HSE06's gap passes into these energies. This capture is at the level (0/−1), 1.55 eV above the valence-band top and 1.85 eV below the conduction-band bottom. That isn't among the levels above, since the state at a charge of 0 misses being stable by 0.29 eV where it comes nearest. In that state, with one unpaired electron and 64% of the atoms' spin on one P and one S, it has 1 S at 1.35 Å. One pair of parabolas doesn't describe so long a move, so the phonons' energy, the Huang–Rhys factor and the barrier can't be trusted. By these energies so much of what the capture frees goes to phonons that it would hardly give light, so its peak and width are only for information. The electron is taken from its band's edge, though by this method it first traps itself in this crystal, by 0.32 eV, which would lower the zero-phonon line by as much. In our tests in GaN, this method's emission peaks were 0.15 to 0.9 eV too low.", "These numbers aren't settled, and are only for information. With the Fermi level at the valence-band top, the formation energy came out at 6.81 eV at a charge of −2 and 9.63 eV at −3. Counted from the valence-band top, the runs put the level (−1/−3) at 3.00 eV.", "H₂ is taken as no richer than at 1000 K and 1 bar, and all else is at 0 K. Steam and hydrogen's other gaseous compounds are counted only as solids at 0 K, so in a crystal that hydrogen reduces easily the true formation energy is higher. With the Fermi level less than 0.05 eV above the valence-band top its energy is below zero, so it would form until it had pushed the Fermi level back."]}, "run_times": {"this_property": ["Our DFT code, r²SCAN single point (28 atoms, 18 k-points): 26 s on 4 vCPUs (AMD EPYC).", "Our DFT code, HSE06 single point with band energies (28 atoms, 18 k-points, bands at 5 k-points): 3.5 min on 32 vCPUs (AMD EPYC).", "Our DFT code, r²SCAN single point with band energies (28 atoms, 32 k-points, bands at 4 k-points): 37 s on 4 vCPUs (AMD EPYC).", "Our DFT code, r²SCAN DFPT Γ-point phonons, permittivity and Born charges with their ground state (28 atoms, 36 k-points, further k-points of its own for the field's response): 5.1 min on 16 vCPUs (AMD EPYC).", "pydefect, finite-size charge corrections, 22 runs: 2 to 3 s each on 4 vCPUs, summing to 51 s.", "Its runs, timed or not, include those on the perfect crystal, and any on an element, but not those behind its hull of competing phases."]}}